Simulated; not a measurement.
{"formula": "MgCdTe2", "space_group": "Pmc2_1", "property": "a calculation that gave no result", "of": {"calculation": "a search for hops corrected by DFT", "settings": {"ion": "Te", "by": "vacancy", "directions": 1}}, "method": {"name": "a search for hops corrected by DFT, for the crystal as relaxed in r²SCAN+rVV10", "program": "UPET 0.3.1, and the DFT code"}, "notes": ["The remaining notes are on the crystal's structure and ground state.", "The gap in r²SCAN+rVV10 is typically 20 to 30% too narrow, by our tests.", "With spin–orbit coupling a gap in r²SCAN+rVV10 is usually too narrow, so it needn't be nearer the real one than the gap without."], "structure": {"cell": {"a": 4.588, "b": 7.908, "c": 7.498}, "sites": [["Mg", "2a", 0, 0.1665, 0], ["Cd", "2b", 0.5, 0.3332, 0.4986], ["Te", "2a", 0, 0.1639, 0.6283], ["Te", "2b", 0.5, 0.3293, 0.1211]], "relaxed_in": "r²SCAN+rVV10", "starting_structure": "a calculated one from the Alexandria database"}, "ground_state": {"method": "r²SCAN+rVV10", "program": "dft", "energy_above_hull_meV_per_atom": 4, "magnetic_order": "none"}, "notes_on_the_results": {"notes": ["No barrier is given for Te by vacancies, since DFT moves the vacancy's atoms so far from the learned potential's places that it may be another one. The search ran in the learned potential PET-MAD, in a supercell of 48 atoms that repeats every 10.9 Å, with the crystal's lattice held. The vacancy is made by removing Te²⁻, against a uniform background charge. As the potential relaxes it in this supercell, without DFT, the vacancy is lowest at Te2. It is 0.01 eV higher at Te1 (1 atom of Mg has moved 1.3 Å). In r²SCAN+rVV10, Te1 is the lowest, and Te2 is 0.08 eV higher. As DFT relaxed Te2, an atom moved 1.7 Å, so its energy may be another form's. As DFT relaxed Te1, an atom moved 1.6 Å, so its energy may be another form's. Energies are counted from the vacancy's lowest form, and the potential's values, in the same supercell, are in brackets. Those values and all of the potential's other figures below come from structures that the potential relaxed and DFT didn't. The vacancy's hop calculated in r²SCAN+rVV10 is one from Te1 to Te1, of 4.59 Å along a, with its saddle at 1.08 eV (1.62). For the saddle at 1.08 eV, DFT's energy is that of a structure which the potential relaxed and DFT didn't. The potential's own energies, on structures that it relaxed and DFT didn't, give 1.62 eV in this supercell. Taken as they stand, DFT's give a path along a at 1.08 eV. That figure fails a check, so it may be far off, and doesn't count as a value. The potential's own figures are also in doubt, since the top of a hop that may decide the barrier changes from 1.62 to 0.98 eV between supercells of 48 and 288 atoms. Within one search, any second potential only recalculates the energies, with no atom moved, and its figures aren't given here."]}, "run_times": {"this_calculation": ["The learned potential PET-MAD, relaxations and nudged elastic bands for a vacancy's hops, then single points of the smaller cell in PET-OMat (47 atoms, at least 7 paths, minima and saddles relaxed again with 287 atoms): 21 min on 16 vCPUs (Intel Xeon).", "The learned potential PET-MAD, finite-difference Hessian to precondition DFT's steps, 3 runs (47 atoms): 28 to 37 s each on 4 vCPUs, summing to 1.7 min.", "r²SCAN+rVV10 single point, 3 runs (47 atoms, 1 k-point, charged cell): 28 to 53 s each on 4 vCPUs (AMD EPYC), summing to 1.9 min.", "r²SCAN+rVV10 single point, 19 runs (47 atoms, 1 k-point, charged cell): 29 to 43 s each on 4 vCPUs (AMD EPYC), summing to 11 min.", "Together these used 6.5 vCPU-hours."]}}